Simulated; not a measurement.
{"title": "Diffusion of O through Ta₂N, as an interstitial", "series": ["Light impurities in Ta₂N, between the sites", "O in conducting nitrides, between the sites"], "method": "Plane-wave PAW DFT in VASP 6.6.1, in a neutral periodic cell of the ideal crystal, of fixed size, with no spin–orbit coupling. The supercells have no spin, though PBEsol tested the guest's main structures for a moment. The learned potentials PET-OMat-S 1.0 and PET-MAD-S 1.6 proposed structures and shaped the optimiser's steps, and give none of the values. r²SCAN relaxed them with quicker settings: a coarse 2×2×2 k-mesh, a smearing of 0.2 eV, a cutoff of 400 eV, and softer PAW datasets, some with fewer semicore shells. Those also gave the guest's force constants, by central differences with the host held still. Its final energies are single points at 500 eV, with the recommended or harder datasets, on a 5×5×5 mesh in the coarse mesh's density (Harris's energy), extrapolated from a smearing of 0.1 eV to none. For those each structure was given any symmetry that it had within 0.1 Å, and stretched to those datasets' lattice, which was relaxed at 800 eV. r²SCAN+rVV10, PBEsol and RPBE gave single points at those structures on the coarse mesh, stretched to each one's own lattice (for r²SCAN+rVV10 only to first order, by the pressure), and take r²SCAN's correction for the mesh and its force constants. Each relaxed its own gases and elements.", "search": "Between them the potentials found 29 forms and tried 109 paths. r²SCAN's runs on those that could matter numbered 32 for single points, 3 for relaxations and 2 for searches for saddles. Each new saddle that converged was followed down to its ends. Twenty random cases were searched again, harder and from another seed but with the same potentials. They gave no path that was over 0.02 eV (1%) lower. The guest may push out a host atom that stays near, but the crystal has no other defect. In a real film, grain boundaries are often much faster than the lattice.", "definitions": "A migration barrier is the highest saddle of the lowest path found on which the guest can travel without end in those directions, over its lowest form. Directions are on the conventional cell's three axes. The diffusivity is a lone interstitial's, from harmonic transition-state theory for each hop found, summed over the crystal's network of them. It counts only the guest's own vibrations, and leaves out the host's, tunnelling, recrossing, expansion, melting and changes of phase. The theory fails where a barrier is under a few kT, and an error of 0.1 eV is 0.75 decades at 400 °C. The activation energy and D₀ are those of the tangent to ln D against 1/kT. The permeability is the interstitials' steady flux times a film's thickness, with 1 bar of each named gas on one side and no guest on the other. It assumes a dilute solution, surfaces in equilibrium with the gases, and that no compound of the guest forms, so under a reactive gas it's only a coefficient, to be scaled down to the guest's real activity. A relaxation volume is the defect's swelling of the crystal at a fixed shape: the rise in the cell's pressure times its volume, over the bulk modulus for an even scaling of the perfect crystal. A free crystal's can differ much where the crystal is anisotropic or its atoms shift under pressure, and a small one even in sign. The strain energy is roughly what the even swelling would release, and hasn't been taken off.", "known_errors": "The main method was set against measurements of B, C, N or O in compounds: 1 of its activation energies was off by 8% (0.17 eV too high). That had too few cases for a verdict. Any other quantity here is unchecked. In tests, a still finer mesh moved barriers by up to 0.04 eV (3%) in eight cases, harder datasets at 600 eV by up to 0.01 eV (1%) in six, and a self-consistent density by as much in five. The fine mesh's own correction can be 0.2 eV (about 10%), so the path that the coarse one chose may not be quite the lowest. The cell's size wasn't tested. Relaxation volumes come from the coarse mesh, and were up to 12% off for five interstitials, and probably about 20% for copper's vacancy, though one doubtful test gave 50%. A hop that seemed to lie well under the highest had only one single point, which can miss its top.", "host": {"name": "Ta₂N", "structure": "ε-Fe₂N type, a hexagonal metal with half its octahedral holes filled", "space_group": "P-31m (162)", "r²SCAN lattice constants, Å": [5.297, 5.297, 4.936], "r²SCAN bulk modulus, under a uniform stretch with no relaxation, GPa": 302, "supercell": "108 sites, about 12 Å or more from their images", "formation energy, eV per atom": {"r²SCAN": -1.01, "r²SCAN+rVV10": -1.06, "PBEsol": -1.05, "RPBE": -0.78}, "r²SCAN mean Bader charges, e": {"Ta": 0.9, "N": -1.81}}, "traps": "In r²SCAN, the N vacancy binds this guest by 1.87 eV. In r²SCAN, the Ta vacancy binds this guest by 1.54 eV. Such traps lower the effective diffusivity, but not the steady permeation by interstitials.", "values": {"migration barrier within the (0 0 1) plane, eV": {"static": {"r²SCAN": 1.25, "r²SCAN+rVV10": 1.3, "PBEsol": 1.44, "RPBE": 1.13}, "with zero-point energies": {"r²SCAN": 1.23, "r²SCAN+rVV10": 1.28, "PBEsol": 1.43, "RPBE": 1.11}}, "migration barrier in all three dimensions, eV": {"static": {"r²SCAN": 2.02, "r²SCAN+rVV10": 2.07, "PBEsol": 2.17, "RPBE": 1.8}, "with zero-point energies": {"r²SCAN": 2.03, "r²SCAN+rVV10": 2.08, "PBEsol": 2.18, "RPBE": 1.81}}, "agreement": "r²SCAN, r²SCAN+rVV10, PBEsol and RPBE put the lowest static barrier from 1.13 to 1.44 eV, a spread of 25% of r²SCAN's value.", "diffusivity in the fastest direction": {"direction, in r²SCAN at 400 °C": "within the (0 0 1) plane", "log₁₀ D, with D in m²/s": {"100 °C": {"r²SCAN": -23.3, "r²SCAN+rVV10": -24.0, "PBEsol": -25.9, "RPBE": -21.9}, "400 °C": {"r²SCAN": -15.9, "r²SCAN+rVV10": -16.2, "PBEsol": -17.2, "RPBE": -15.1}, "800 °C": {"r²SCAN": -12.4, "r²SCAN+rVV10": -12.6, "PBEsol": -13.2, "RPBE": -11.9}}, "activation energy at 400 °C, eV": {"r²SCAN": 1.24, "r²SCAN+rVV10": 1.29, "PBEsol": 1.44, "RPBE": 1.13}, "log₁₀ D₀ at 400 °C, with D₀ in m²/s": {"r²SCAN": -6.6, "r²SCAN+rVV10": -6.5, "PBEsol": -6.4, "RPBE": -6.7}}, "diffusivity in the slowest direction": {"direction, in r²SCAN at 400 °C": "along [0 0 1]", "log₁₀ D, with D in m²/s": {"100 °C": {"r²SCAN": -33.5, "r²SCAN+rVV10": -34.2, "PBEsol": -35.5, "RPBE": -30.7}, "400 °C": {"r²SCAN": -21.3, "r²SCAN+rVV10": -21.7, "PBEsol": -22.4, "RPBE": -19.8}, "800 °C": {"r²SCAN": -15.7, "r²SCAN+rVV10": -15.9, "PBEsol": -16.3, "RPBE": -14.8}}, "activation energy at 400 °C, eV": {"r²SCAN": 2.01, "r²SCAN+rVV10": 2.07, "PBEsol": 2.18, "RPBE": 1.8}, "log₁₀ D₀ at 400 °C, with D₀ in m²/s": {"r²SCAN": -6.3, "r²SCAN+rVV10": -6.2, "PBEsol": -6.1, "RPBE": -6.3}}, "log₁₀ of the permeability in the fastest direction, in atoms m⁻¹ s⁻¹": {"under O₂": {"100 °C": {"r²SCAN": 24.1, "r²SCAN+rVV10": 25.5, "PBEsol": 21.8, "RPBE": 15.9}, "400 °C": {"r²SCAN": 21.1, "r²SCAN+rVV10": 21.8, "PBEsol": 19.8, "RPBE": 16.5}, "800 °C": {"r²SCAN": 19.7, "r²SCAN+rVV10": 20.2, "PBEsol": 18.9, "RPBE": 16.8}}, "under H₂O and H₂": {"100 °C": {"r²SCAN": -4.1, "r²SCAN+rVV10": -2.8, "PBEsol": -8.5, "RPBE": -10.8}, "400 °C": {"r²SCAN": 6.5, "r²SCAN+rVV10": 7.3, "PBEsol": 4.1, "RPBE": 2.8}, "800 °C": {"r²SCAN": 11.6, "r²SCAN+rVV10": 12.1, "PBEsol": 10.1, "RPBE": 9.3}}}}, "the lowest form, in r²SCAN": {"form": "The guest lies 2.14 Å from the nearest site, which is one of Ta.", "guest's nearest atoms' distances, Å": {"Ta": [2.2, 2.2, 2.2, 2.2, 2.2, 2.2], "N": [2.56, 2.56]}, "guest's Bader charge, e": -1.39, "guest's Bader volume, Å³": 8.5, "quanta of the guest's vibrations, meV": [48, 48, 62], "relaxation volume, Å³": 3.4, "strain energy of the fixed cell, eV": 0.01, "atoms around the guest (x y z from it, Å)": "Ta 1.79 -0.02 1.29; Ta -0.91 -1.54 1.29; Ta -0.88 1.55 1.29; Ta 0.88 1.55 -1.29; Ta 0.91 -1.54 -1.29; Ta -1.79 -0.02 -1.29; N 0.00 0.00 2.56; N 0.00 0.00 -2.56; N 2.60 1.50 0.00; N 0.00 -3.01 0.00; N -2.60 1.50 0.00"}, "the highest saddle for travel within the (0 0 1) plane, in r²SCAN": {"on a hop in which": "the guest moves 1.8 Å", "form": "The guest lies 1.55 Å from the nearest site, which is one of Ta.", "guest's nearest atoms' distances, Å": {"Ta": [1.98, 1.99, 2.27, 2.46]}, "guest's Bader charge, e": -1.32, "guest's Bader volume, Å³": 9.6, "quanta of the guest's vibrations across the path, meV": [31, 91], "relaxation volume, Å³": 7.0, "strain energy of the fixed cell, eV": 0.03, "atoms around the guest (x y z from it, Å)": "Ta -1.14 0.44 1.56; Ta 1.31 0.43 -1.43; Ta -1.64 -1.11 -1.12; Ta 1.79 -1.11 1.27; N -2.59 0.44 0.03; N 0.09 -1.13 -2.41; N 2.72 0.43 0.13; N 0.05 -1.13 2.54; Ta -1.70 1.99 -1.13; Ta 1.85 2.00 1.29; N 0.08 1.94 -2.39; Ta 0.96 -2.70 -1.19; Ta -0.81 -2.71 1.33; N 0.06 1.95 2.55"}, "the highest saddle for travel in all three dimensions, in r²SCAN": {"on a hop in which": "the guest moves 1.9 Å", "form": "The guest lies 1.76 Å from the nearest site, which is one of Ta.", "guest's nearest atoms' distances, Å": {"Ta": [1.97, 1.97, 1.99, 2.5], "N": [2.34, 2.34, 2.4]}, "guest's Bader charge, e": -1.27, "guest's Bader volume, Å³": 8.4, "quanta of the guest's vibrations across the path, meV": [83, 89], "relaxation volume, Å³": 8.2, "strain energy of the fixed cell, eV": 0.04, "atoms around the guest (x y z from it, Å)": "Ta 1.29 1.13 -0.97; Ta -1.63 -0.55 -0.97; Ta 0.42 -0.73 1.80; N 2.21 -0.62 0.46; N -0.57 -2.22 0.46; N -0.56 0.97 -2.12; Ta 1.18 -2.05 -0.82; Ta -1.45 2.52 -0.87; Ta 0.35 2.50 1.70; Ta -2.34 0.95 1.70; N -0.54 0.93 2.86; N 2.11 2.48 0.43; N -3.21 -0.59 0.43; Ta 0.33 -0.57 -3.31"}, "path": {"about": "These hops can be repeated without end, with any steps between forms that differ by under 0.35 Å, which are taken to have no barrier and aren't listed. Energies here are r²SCAN's with the quicker settings, which can be 0.1 eV or more off, over form A, which is the lowest. A form with no energy wasn't fully relaxed in DFT, and its shape may be a learned potential's.", "forms": {"A": {"energy, eV": 0.0, "form": "The guest lies 2.14 Å from the nearest site, which is one of Ta.", "guest's nearest atoms' distances, Å": {"Ta": [2.2, 2.2, 2.2, 2.2, 2.2, 2.2], "N": [2.56, 2.56]}}, "B": {"energy, eV": 0.13, "form": "The guest lies 1.64 Å from the nearest site, which is one of Ta.", "guest's nearest atoms' distances, Å": {"Ta": [1.99, 2.0, 2.02, 2.02], "N": [2.24, 2.47, 2.47]}}}, "hops": [{"from": "A", "to": "B", "in which": "the guest moves 1.8 Å", "top, eV": 1.25}, {"from": "B", "to": "A", "in which": "the guest moves 1.8 Å", "top, eV": 1.25}]}, "run_times": ["a perfect crystal, relaxed in r²SCAN in VASP, 3 runs (1 to 9 atoms): 60 to 1,404 s each on 32 vCPUs (AMD EPYC, Intel Xeon).", "a perfect crystal, relaxed in PBEsol in VASP, 2 runs (1 to 9 atoms): 65 to 1,198 s each on 32 vCPUs (Intel Xeon).", "a perfect crystal, relaxed in RPBE in VASP, 2 runs (1 to 9 atoms): 53 to 1,016 s each on 32 vCPUs (AMD EPYC, Intel Xeon).", "a perfect crystal, relaxed in r²SCAN+rVV10 in VASP, 2 runs (1 to 9 atoms): 73 to 1,318 s each on 32 vCPUs (AMD EPYC).", "a reference gas, relaxed in r²SCAN in VASP, with its vibrations, 4 runs (2 to 3 atoms): 197 to 478 s each on 16 vCPUs (AMD EPYC).", "a reference gas, relaxed in PBEsol in VASP, with its vibrations, 4 runs (2 to 3 atoms): 131 to 297 s each on 16 vCPUs (AMD EPYC, Intel Xeon).", "a reference gas, relaxed in RPBE in VASP, with its vibrations, 4 runs (2 to 3 atoms): 90 to 297 s each on 16 vCPUs (AMD EPYC, Intel Xeon).", "a reference gas, relaxed in r²SCAN+rVV10 in VASP, with its vibrations, 4 runs (2 to 3 atoms): 550 to 1,448 s each on 16 vCPUs (AMD EPYC).", "single points in r²SCAN and r²SCAN+rVV10 in VASP, with Bader charges by critic2, and r²SCAN's levels on the fine mesh, 5 runs (108 to 109 atoms): 2,813 to 5,940 s each on 32 vCPUs (AMD EPYC, Intel Xeon).", "a PBEsol single point in VASP, on the coarse mesh, 5 runs (108 to 109 atoms): 588 to 1,337 s each on 16 vCPUs (AMD EPYC).", "a RPBE single point in VASP, on the coarse mesh, 5 runs (108 to 109 atoms): 817 to 1,295 s each on 16 vCPUs (AMD EPYC).", "a search for forms and paths with the learned potential PET-OMat-S 1.0, which only proposes structures (109 atoms): 1,327 s on 8 vCPUs (AMD EPYC).", "a search for forms and paths with the learned potential PET-MAD-S 1.6, which only proposes structures (109 atoms): 1,060 s on 8 vCPUs (AMD EPYC).", "the choice of the next runs, with any further paths from the learned potential PET-OMat-S 1.0, 4 runs: 1 to 4 s each on 4 vCPUs (AMD EPYC, Intel Xeon).", "a r²SCAN single point in VASP, to screen a proposed structure, 32 runs (109 atoms): 463 to 2,642 s each on 16 vCPUs (AMD EPYC, Intel Xeon).", "a r²SCAN relaxation in VASP, with the guest's force constants, 3 runs (109 atoms): 1,736 to 3,944 s each on 32 vCPUs (AMD EPYC).", "a r²SCAN search for a saddle in VASP, with the guest's force constants and a descent to its ends, 2 runs (109 atoms): 5,568 to 6,861 s each on 32 vCPUs (AMD EPYC, Intel Xeon).", "PBEsol single points in VASP, with and without spin, 2 runs (109 atoms): 1,783 to 1,903 s each on 16 vCPUs (AMD EPYC, Intel Xeon)."]}